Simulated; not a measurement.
{"formula": "RbFe2F6", "space_group": "Pnma", "property": "altermagnetism and spin splitting", "method": {"name": "r²SCAN+U (U = 2.5 eV on Fe)", "program": "dft", "known_error": "Its classing of a given order agreed with a second analysis for all 137 antiferromagnets in our tests, and r²SCAN overstated the largest splitting by 40% in the one metal that we set against photoemission (Yang et al., arXiv:2405.12575)."}, "notes": ["These values belong to the calculated collinear order, which may well not be the real one, and another order would have others.", "The splittings leave out spin–orbit coupling, and are between each band and the same band of the other spin at its k-point. A mean splitting is over a mesh of 251 k-points that is skewed to keep off the planes where symmetry allows no splitting. Bands are paired in order of energy, which understates a splitting where they cross.", "The remaining notes are on the crystal's structure and ground state.", "In our tests on five chlorides and bromides, the gap in r²SCAN with a U was up to 1.5 eV too narrow. We have tested no fluoride, whose gap may be several eV too narrow.", "r²SCAN+U can choose the wrong magnetic order, or give one to a crystal that really has none."], "values": {"is_altermagnet": true, "largest_spin_moment_within_a_sphere_μB": 4.06, "wave_type": "d", "mean_splitting_in_the_top_1_eV_of_filled_states_eV": 0.002, "mean_splitting_in_the_bottom_1_eV_of_empty_states_eV": 0.001, "largest_splitting_in_those_filled_states_eV": 0.004, "is_clearly_below_other_sorts_of_order": false, "best_other_order_less_best_altermagnet_meV_per_magnetic_atom": 0.2}, "structure": {"cell": {"a": 6.973, "b": 7.469, "c": 10.166}, "sites": [["Rb", "4c", 0.0061, 0.25, 0.3786], ["Fe", "4a", 0, 0, 0], ["Fe", "4c", 0.2005, 0.25, 0.7299], ["F", "4c", 0.0682, 0.25, 0.0343], ["F", "4c", 0.4309, 0.25, 0.8404], ["F", "8d", 0.1212, 0.0094, 0.8302], ["F", "8d", 0.2429, 0.5644, 0.0776]], "relaxed_in": "r²SCAN+U (U = 2.5 eV on Fe)", "starting_structure": "a measured one from the Crystallography Open Database"}, "ground_state": {"method": "r²SCAN+U", "program": "dft", "energy_above_hull_meV_per_atom": 0, "magnetic_order": "antiferromagnetic"}, "notes_on_the_results": {"notes": ["In the calculated order, spins are opposed in all of the Fe2–Fe2 pairs at 3.51 Å and in half of the Fe1–Fe2 pairs at 3.60 Å. An element's sites are numbered as they come in the structure. The real crystal's pattern can be another.", "It is an altermagnet, of d-wave type. No translation or inversion takes one spin's atoms to the other's, but a twofold screw rotation does. So the two spins' bands are split, with a sign that changes across two surfaces through Γ. Of the orders that were searched, the best that isn't an altermagnet lies 2.6 meV per Fe higher. An order that alternates from cell to cell is no altermagnet. For each of the 7 distinct ways to double the cell, the one that is most like this order was also run, with no atom moved from this order's own relaxed structure. The lowest of those, which alternates across the (001) planes, lies within 1 meV per Fe of it, which is too close to rank. The energy that is given for the best other order counts the lowest of the doubled cells too."]}, "run_times": {"this_property": ["r²SCAN+U single point with band energies (36 atoms, 72 k-points, bands at 125 k-points, spin-polarised): 2.7 min on 16 vCPUs (AMD EPYC).", "r²SCAN+U single point, 8 runs (spin-polarised): from 51 s (36 atoms, 64 k-points) to 3.0 min (72 atoms, 32 k-points) on 16 vCPUs (AMD EPYC), summing to 14 min.", "Together these used 4.5 vCPU-hours."]}}